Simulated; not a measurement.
{"formula": "Y8Zr", "space_group": "I4/mmm", "property": "orbital make-up of the electronic states", "method": {"name": "r²SCAN, with Löwdin's projections of the states", "program": "our DFT code", "known_error": "In our tests on 61 crystals, our DFT code and VASP agreed within 0.05 eV on a centre and 1 point on a share nine times in ten, but another choice of orbitals often changes a share by 10 to 60% of itself, and typically moves a centre by 0.1 eV, or by 0.3 for an early metal's d and 0.7 for a metal's p."}, "notes": ["Our DFT code projects the states on free atoms' orbitals, made orthogonal by Löwdin's method, and our own script averages over energy, so counts and shares are approximate.", "The remaining notes are on the crystal's structure and ground state.", "r²SCAN can give a metal moments that are too large, or that the real one lacks, and can choose the wrong order."], "values": {"filled_shells": null, "shares_at_the_fermi_level_percent": null}, "structure": {"cell": {"a": 10.607, "c": 5.129}, "sites": [["Y", "8h", 0.3396, 0.3396, 0], ["Y", "8i", 0.3228, 0, 0], ["Zr", "2a", 0, 0, 0]], "relaxed_in": "r²SCAN", "starting_structure": "a calculated one from the Alexandria database"}, "ground_state": {"method": "r²SCAN", "program": "our DFT code", "energy_above_hull_meV_per_atom": 102, "magnetic_order": "antiferromagnetic"}, "notes_on_the_results": {"notes": ["A run for this analysis departs from the ground state's: a moment differs by 0.40 μB. So one of the two isn't converged, or they are in different states. For that reason its figures, which follow, don't count as the crystal's values. Filled states per atom, of the shells that this analysis covers, with their centre, and in brackets their mean energies around the 10% and the 90% mark: Y 4d, 2.1 electrons at −0.91 eV (−2.00 to −0.16); Zr 4d, 3.1 electrons at −0.79 eV (−1.78 to −0.17). Energies are from the Fermi level, and states are counted down to −17 eV. A shell may have gaps between its marks, and a little weight in a distant band can pull either one far out. The d shell of Y is wide enough to take in part of its neighbours' states, so its count can be too high.", "A run for this analysis departs from the ground state's: a moment differs by 0.40 μB. So one of the two isn't converged, or they are in different states. For that reason its figures, which follow, don't count as the crystal's values. States at the Fermi level, per eV and per atom of each element: Y 4d 0.866 and Zr 4d 1.029. So the states there are 76% Y 4d, 11% Zr 4d and 13% in other orbitals. The d shell of Y is wide enough to take in part of its neighbours' states, so its share can be too high. All the states, of both spins, per eV and atom: 1.013 at the Fermi level. Below it they average 1.502 over 0.3 eV and 1.258 over 1.5 eV, and above it 1.424 and 1.510. Within 1.5 eV of the Fermi level, and averaged over about 0.1 eV, that density is highest (1.86) at +0.55 eV. It is lowest (0.89) at −1.15 eV."]}, "run_times": {"this_property": ["Our DFT code, r²SCAN single point with density of states, 4 runs (9 atoms, 14×14×14 k-mesh for the density of states, spin-polarised): from 5.2 min (8×8×8 k-mesh) to 9.6 min (12×12×12 k-mesh) on 16 vCPUs (AMD EPYC), summing to 29 min."]}}